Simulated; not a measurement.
{"formula": "CuGeAs2", "space_group": "I-42d", "property": "band gap", "method": {"name": "HSE06, without phonons or spin–orbit coupling", "program": "dft", "known_error": "In our tests HSE06 closed several narrow gaps, of up to 0.3 eV, and an optical one of 0.75 eV. A zero can also be false where the real crystal has a lower symmetry."}, "structure": {"cell": {"a": 5.577, "c": 10.932}, "sites": [["Cu", "4a", 0, 0, 0], ["Ge", "4b", 0, 0, 0.5], ["As", "8d", 0.234, 0.25, 0.125]], "relaxed_in": "r²SCAN", "starting_structure": "a calculated one from the Alexandria database"}, "values": {"band_gap_eV": 0.0}, "ground_state": {"method": "r²SCAN", "program": "dft", "energy_above_hull_meV_per_atom": 33, "band_gap_eV": 0.0, "magnetic_order": "none"}, "run_times": {"this_property": ["HSE06 single point with band energies (8 atoms, 5×5×5 k-mesh, bands at 9 k-points): 2.8 min on 16 vCPUs (AMD EPYC)."]}}